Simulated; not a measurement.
{"film": "organosilicate glass (SiCOH) with one methyl group to each Si", "guest": "Ni", "method": "Plane-wave PAW DFT in our DFT code, at Γ, in fixed periodic cells with one added atom of the guest. Many starts were proposed by a learned potential, and r²SCAN found every structure here, with a cutoff of 330 eV, coarse grids and a held total spin. Energies are single points at those structures, with a free spin and the program's search for lower electronic states, in r²SCAN, r²SCAN+rVV10 and PBEsol at 570 eV, and in HSE06 and DD-PBE0 at 510 eV. (The cutoffs are smooth, and the program's warnings quote their upper ends, 10% higher.) Another method may prefer another site, spin or path than r²SCAN's. DD-PBE0 is PBE0 with 1/ε∞ of exact exchange, here 0.47. A full shell with a wide gap was tested for a magnetic state only in r²SCAN. There is no spin–orbit coupling, and no thermal or zero-point term. A cell's highest filled and lowest empty Kohn–Sham levels are given where they lie at the guest, shifted for its images, which can put them outside the gap.", "cells": "The film is modelled by 5 periodic cells, with no surface, which were chosen from 12 for a low energy and a wide gap. Each was built from chosen groups, with no dangling bond, by Wooten, Winer and Weaire's bond switching on our own rough springs, at a chosen 1.3 g/cm³, so its chemistry is assumed, and a deposited film has more defects. The learned potential PET-MAD-S 1.6 then relaxed each, with or without a brief anneal, and kept whichever of 70 or more local disturbances lowered it, and r²SCAN+rVV10 relaxed it to zero stress. This record uses 3 of them.", "check_against_measurements": "We found no measured energy of solution or charge level to check these against. Ten ions' bonds in silica, two silicate glasses and As₂Se₃ were a mean of 3.7% from those in X-ray absorption, and mostly too long, which missed our mark of 3%. The measured ions have compensating charges nearby, which these lack, and six are in a glass of another composition.", "known_errors": "Cells scatter by a median 0.14 eV, and in 10 trials another seed's first search moved the stablest energy by a mean of 0.15 eV (each about 6% of a typical one), and at worst by 0.65 eV. In cells four times as large, 9 energies at charge +1 moved by a mean of 0.02 eV (about 1%), 16 at +2 by 0.10 eV (2%), and 10 at higher charges by 0.25 eV (5%), and at worst by 0.53 eV. About a tenth of charged sites have a potential that is centred away from the guest, and can be further off. VASP's r²SCAN, at the same structures, differed from 21 energies of solution by a mean of 0.04 eV (1.5%). A search twice as hard found a site over 0.1 eV lower for 16 of 81 charges, and ended that much higher for 3. Real films have rarer and deeper sites, and other defects, than a few small cells do, and their density may differ.", "film_alone": {"atoms_in_a_cell": {"Si": 22, "C": 22, "O": 33, "H": 66}, "density_g_per_cm3": 1.5, "r²SCAN_permittivity_at_Γ_as_a_median_of_three_cells": {"static": 3.07, "optical": 2.14}, "gap_at_Γ_eV": {"r²SCAN": 6.06, "r²SCAN+rVV10": 5.91, "PBEsol": 5.47, "HSE06": 6.88, "DD-PBE0": 9.55}}, "definitions": "An energy of solution is that of moving one atom from its own crystal (ferromagnetic fcc Ni, relaxed in each semilocal method on a dense mesh), or from the vacuum, to the lowest site found in a cell. Any electrons go to or from the middle of that method's gap. A real contact sets another Fermi level, and each eV higher adds the charge × 1 eV, so a negative energy needn't mean that the metal dissolves. A charge is the whole cell's, and needn't be the guest's oxidation state. Its images are corrected by Kumagai and Oba's scheme. Charges from −1 to +2 were tried. A learned potential relaxed over 100 starts in a cell, in its voids and its bonds, and at each charge r²SCAN relaxed the lowest few and some others. The guest replaces no atom, so a slow reaction with the film could end lower. A charge has values only if r²SCAN leaves no loose electron, hole or spin in the film in at least half of the cells, though the film's own bonds may take up or give a pair of electrons. A level under 0 or over the gap lies in a band. Two of the film's atoms count as bonded up to 0.33 Å over their covalent radii's sum, unless both are Si, Ge, B or P and they share two or more N, O or C neighbours. A bond is listed as broken or made only if their distance also changes by over 0.5 Å, and a metal's contacts with metals, Si or Ge aren't listed.", "stablest_charge_at_mid-gap": {"r²SCAN": "+1", "r²SCAN+rVV10": "+1", "PBEsol": "0", "HSE06": "+1", "DD-PBE0": "+1"}, "references'_moments_μB": {"the_free_atom": 2.0, "an_atom_of_its_crystal": {"r²SCAN": 0.7, "r²SCAN+rVV10": 0.7, "PBEsol": 0.6}}, "mean_charge_levels_over_the_valence_edge_eV": {"r²SCAN": {"+2/+1": 0.72, "+1/0": 3.11, "0/−1": 4.97}, "r²SCAN+rVV10": {"+2/+1": 0.75, "+1/0": 3.13, "0/−1": 4.97}, "PBEsol": {"+2/+1": 0.07, "+1/0": 2.34, "0/−1": 5.14}, "HSE06": {"+2/+1": 1.26, "+1/0": 4.3, "0/−1": 5.23}, "DD-PBE0": {"+2/+1": 3.27, "+1/−1": 6.58}}, "methods_agree_on": {"the_stablest_charge": false, "the_sign_from_its_crystal": true, "the_sign_from_the_free_atom": true}, "by_charge": {"−1": {"mean_from_its_crystal_eV": {"r²SCAN": 4.74, "r²SCAN+rVV10": 4.83, "PBEsol": 5.22}, "mean_from_the_free_atom_eV": {"r²SCAN": 0.15, "r²SCAN+rVV10": -0.02, "PBEsol": -0.24, "HSE06": 0.91, "DD-PBE0": 1.94}, "r²SCAN_lowest_sites": {"cell 1": {"from_its_crystal_eV": 4.85, "charge_correction_in_that_eV": 0.54, "film's_bonds_changed": {"broken": {"Si–C": 1}}, "neighbours_Å": "C 1.95, Si 2.23", "guest's_Bader_charge_e": 0.14, "cell's_moment_μB": 1.0, "guest's_Hirshfeld_moment_μB": 1.05, "highest_filled_level": {"over_the_film's_valence_edge_eV": 4.86, "share_on_the_guest": 0.81}, "lowest_empty_level": {"over_the_film's_valence_edge_eV": 6.03, "share_on_the_guest": 0.95}}, "cell 2": {"charge_correction_in_that_eV": 0.55, "film's_bonds_changed": {"broken": {"C–H": 1}}, "neighbours_Å": "H 1.52, C 1.96", "guest's_Bader_charge_e": 0.28, "cell's_moment_μB": 1.0, "guest's_Hirshfeld_moment_μB": 1.04, "highest_filled_level": {"over_the_film's_valence_edge_eV": 5.03, "share_on_the_guest": 0.77}, "lowest_empty_level": {"over_the_film's_valence_edge_eV": 6.26, "share_on_the_guest": 0.93}}, "cell 3": {"charge_correction_in_that_eV": 0.53, "film's_bonds_changed": {"broken": {"Si–C": 1}}, "neighbours_Å": "C 1.96, Si 2.24", "guest's_Bader_charge_e": 0.14, "cell's_moment_μB": 1.0, "guest's_Hirshfeld_moment_μB": 1.05, "highest_filled_level": {"over_the_film's_valence_edge_eV": 4.71, "share_on_the_guest": 0.82}, "lowest_empty_level": {"over_the_film's_valence_edge_eV": 5.89, "share_on_the_guest": 0.95}}}}, "0": {"mean_from_its_crystal_eV": {"r²SCAN": 2.8, "r²SCAN+rVV10": 2.82, "PBEsol": 2.82}, "mean_from_the_free_atom_eV": {"r²SCAN": -1.79, "r²SCAN+rVV10": -2.03, "PBEsol": -2.64, "HSE06": -0.88, "DD-PBE0": 0.28}, "r²SCAN_lowest_sites": {"cell 1": {"from_its_crystal_eV": 2.79, "film's_bonds_changed": {"broken": {"Si–C": 1}}, "neighbours_Å": "C 1.85, O 2.05, Si 2.13, O 2.35", "guest's_Bader_charge_e": -0.03, "cell's_moment_μB": 0, "highest_filled_level": {"over_the_film's_valence_edge_eV": 3.02, "share_on_the_guest": 0.91}, "lowest_empty_level": {"over_the_film's_valence_edge_eV": 5.76, "share_on_the_guest": 0.37}}, "cell 2": {"film's_bonds_changed": {"broken": {"Si–C": 1}}, "neighbours_Å": "C 1.87, O 2.02, Si 2.10", "guest's_Bader_charge_e": -0.11, "cell's_moment_μB": 0, "highest_filled_level": {"over_the_film's_valence_edge_eV": 3.07, "share_on_the_guest": 0.9}, "lowest_empty_level": {"over_the_film's_valence_edge_eV": 5.76, "share_on_the_guest": 0.36}}, "cell 3": {"film's_bonds_changed": {"broken": {"C–H": 1}}, "neighbours_Å": "H 1.43, C 1.89, O 2.05, O 2.11", "guest's_Bader_charge_e": 0.53, "cell's_moment_μB": 0, "highest_filled_level": {"over_the_film's_valence_edge_eV": 3.33, "share_on_the_guest": 0.89}, "lowest_empty_level": {"over_the_film's_valence_edge_eV": 5.62, "share_on_the_guest": 0.41}}}}, "+2": {"mean_from_its_crystal_eV": {"r²SCAN": 5.02, "r²SCAN+rVV10": 4.85, "PBEsol": 5.87}, "mean_from_the_free_atom_eV": {"r²SCAN": 0.43, "r²SCAN+rVV10": 0.0, "PBEsol": 0.41, "HSE06": 0.44, "DD-PBE0": -0.19}, "r²SCAN_lowest_sites": {"cell 1": {"from_its_crystal_eV": 4.48, "charge_correction_in_that_eV": 2.09, "film's_bonds_changed": "none", "neighbours_Å": "O 2.03, O 2.03, O 2.10, O 2.10, O 2.20", "guest's_Bader_charge_e": 1.36, "cell's_moment_μB": 2.0, "guest's_Hirshfeld_moment_μB": 1.72, "lowest_empty_level": {"over_the_film's_valence_edge_eV": -0.17, "share_on_the_guest": 0.86}}, "cell 3": {"charge_correction_in_that_eV": 2.13, "film's_bonds_changed": "none", "neighbours_Å": "O 1.95, O 1.98, O 1.98, O 2.00", "guest's_Bader_charge_e": 1.34, "cell's_moment_μB": 2.0, "guest's_Hirshfeld_moment_μB": 1.7, "lowest_empty_level": {"over_the_film's_valence_edge_eV": -0.84, "share_on_the_guest": 0.87}}}}}, "doubts": ["The cells are too small for a higher charge, which may be stabler."], "run_times": ["the guest's starting places, by geometry alone, 3 runs: 29 to 32 s each on 4 vCPUs (Intel Xeon).", "relaxations with a learned potential, and not DFT, 24 runs (144 atoms): 7 to 40 s each on one shared H100.", "relaxations at each charge, in r²SCAN at the searches' cutoff, in our DFT code, 3 runs (144 atoms): 228 to 259 s each on one H100.", "single points in r²SCAN, then r²SCAN+rVV10, then PBEsol, with the search for lower states, in our DFT code, 15 runs (143 to 144 atoms): 48 to 1,132 s each on 8 vCPUs (AMD EPYC, AMD EPYC 9755, Intel Xeon).", "single points in HSE06, then DD-PBE0, with the search for lower states, in our DFT code, 3 runs (143 atoms): 13 to 17 s each on one H200.", "single points in HSE06, then DD-PBE0, with the search for lower states, in our DFT code, 12 runs (144 atoms): 26 to 55 s each on one H100.", "relaxations of the film with the guest taken out, in r²SCAN at the searches' cutoff, in our DFT code, 3 runs (143 atoms): 295 to 408 s each on 4 vCPUs (AMD EPYC 9755).", "relaxations at each charge, in r²SCAN at the searches' cutoff, in our DFT code, 2 runs (144 atoms): 1,480 to 1,662 s each on 4 vCPUs (AMD EPYC 9755).", "single points in r²SCAN, with the search for lower states, in our DFT code (143 atoms): 42 s on 8 vCPUs (AMD EPYC 9755).", "the free atom in r²SCAN, in our DFT code (1 atoms): 366 s on 8 vCPUs (AMD EPYC).", "the free atom in r²SCAN+rVV10, in our DFT code (1 atoms): 402 s on 8 vCPUs (AMD EPYC).", "the free atom in PBEsol, in our DFT code (1 atoms): 344 s on 8 vCPUs (AMD EPYC).", "the free atom in HSE06, in our DFT code (1 atoms): 171 s on 8 vCPUs (AMD EPYC).", "the free atom in DD-PBE0, in our DFT code (1 atoms): 137 s on 8 vCPUs (AMD EPYC).", "the guest's own crystal, relaxed in r²SCAN, in our DFT code (1 atoms): 9 s on 8 vCPUs (AMD EPYC).", "the guest's own crystal, relaxed in r²SCAN+rVV10, in our DFT code (1 atoms): 8 s on 8 vCPUs (AMD EPYC).", "the guest's own crystal, relaxed in PBEsol, in our DFT code (1 atoms): 8 s on 8 vCPUs (AMD EPYC)."]}